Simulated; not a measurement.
{"formula": "KAlSi3O8", "space_group": "P-1", "property": "electric field gradients and quadrupole couplings", "method": {"name": "r²SCAN", "program": "dft", "known_error": "In our tests on 74 crystals, 83 quadrupole couplings of various elements lay typically 10% from the measured ones, and within 25% four times in five, though small ones can be far off."}, "notes": ["The gradients are for atoms at rest. Vzz is the tensor's principal value of largest size. A coupling is the size of eQVzz/h, for the isotope's tabulated quadrupole moment Q (Stone, IAEA, INDC(NDS)-0833, 2021). A site's number counts its element's sites in the structure's order.", "The remaining notes are on the crystal's structure and ground state.", "The gap in r²SCAN is typically 20 to 30% too narrow, by our tests."], "structure": {"cell": {"a": 7.244, "b": 7.635, "c": 7.938, "alpha": 113.02, "beta": 104.31, "gamma": 103.66}, "sites": [["K", "2i", 0.135, 0.2891, 0.2728], ["Al", "2i", 0.2171, 0.823, 0.1981], ["Si", "2i", 0.2325, 0.1901, 0.8303], ["Si", "2i", 0.3398, 0.5905, 0.8313], ["Si", "2i", 0.3507, 0.8196, 0.5912], ["O", "2i", 0.0174, 0.144, 0.8558], ["O", "2i", 0.2204, 0.6742, 0.9687], ["O", "2i", 0.241, 0.9744, 0.6901], ["O", "2i", 0.2511, 0.715, 0.3547], ["O", "2i", 0.2703, 0.3421, 0.7342], ["O", "2i", 0.2848, 0.6292, 0.6407], ["O", "2i", 0.4048, 0.069, 0.314], ["O", "2i", 0.4119, 0.3016, 0.0508]], "relaxed_in": "r²SCAN", "starting_structure": "a calculated one from the Materials Project"}, "values": {"sites": {"K": {"Vzz_1e21_V_per_m2": 1.48, "asymmetry": 0.76, "isotope": "39K", "quadrupole_coupling_size_MHz": 2.16, "highest_NQR_line_MHz": 1.18}, "Al": {"Vzz_1e21_V_per_m2": -0.78, "asymmetry": 0.33, "Vzz_axis": "at 25° to its shortest bond (to O)", "isotope": "27Al", "quadrupole_coupling_size_MHz": 2.77, "highest_NQR_line_MHz": 0.814}, "Si1": {"Vzz_1e21_V_per_m2": -1.79, "asymmetry": 0.79}, "Si2": {"Vzz_1e21_V_per_m2": -1.64, "asymmetry": 0.41}, "Si3": {"Vzz_1e21_V_per_m2": -2.75, "asymmetry": 0.78}, "O1": {"Vzz_1e21_V_per_m2": 6.26, "asymmetry": 0.31, "isotope": "17O", "quadrupole_coupling_size_MHz": 3.88, "highest_NQR_line_MHz": 1.14}, "O2": {"Vzz_1e21_V_per_m2": 6.49, "asymmetry": 0.16, "isotope": "17O", "quadrupole_coupling_size_MHz": 4.02, "highest_NQR_line_MHz": 1.2}, "O3": {"Vzz_1e21_V_per_m2": 9.13, "asymmetry": 0.09, "isotope": "17O", "quadrupole_coupling_size_MHz": 5.65, "highest_NQR_line_MHz": 1.69}, "O4": {"Vzz_1e21_V_per_m2": 5.98, "asymmetry": 0.4, "isotope": "17O", "quadrupole_coupling_size_MHz": 3.7, "highest_NQR_line_MHz": 1.08}, "O5": {"Vzz_1e21_V_per_m2": 8.05, "asymmetry": 0.39, "isotope": "17O", "quadrupole_coupling_size_MHz": 4.98, "highest_NQR_line_MHz": 1.45}, "O6": {"Vzz_1e21_V_per_m2": 8.07, "asymmetry": 0.24, "isotope": "17O", "quadrupole_coupling_size_MHz": 5.0, "highest_NQR_line_MHz": 1.48}, "O7": {"Vzz_1e21_V_per_m2": 6.16, "asymmetry": 0.33, "isotope": "17O", "quadrupole_coupling_size_MHz": 3.81, "highest_NQR_line_MHz": 1.12}, "O8": {"Vzz_1e21_V_per_m2": 8.58, "asymmetry": 0.22, "isotope": "17O", "quadrupole_coupling_size_MHz": 5.31, "highest_NQR_line_MHz": 1.58}}}, "ground_state": {"method": "r²SCAN", "program": "dft", "energy_above_hull_meV_per_atom": 0, "magnetic_order": "none"}, "notes_on_the_results": {"notes": ["By Löwdin's projections, Al's p orbital along the axis of Vzz holds 0.40 electrons, and the two across it 0.38 each on average. These counts move charge from anions to cations, so they compare only between sites with like neighbours, and to about 0.03 electron. In our tests an imbalance of under 0.2 electron followed the gradient poorly."]}, "run_times": {"this_property": ["r²SCAN single point with electric field gradients (26 atoms, 120 k-points): 11 s on 16 vCPUs (AMD EPYC).", "r²SCAN single point (26 atoms, 120 k-points): 19 s on 16 vCPUs (AMD EPYC).", "Together these used 8.0 vCPU-minutes."]}}